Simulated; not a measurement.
{"formula": "C16H11NO3", "space_group": "P-1", "property": "relaxed structure and formation energy", "method": {"name": "r²SCAN+rVV10", "program": "dft", "known_error": "On molecular and organic crystals with hydrogen in our tests, none with a Hubbard U, it put 14 formation energies 0.1 eV per atom below their measured enthalpies, and made volumes 5% too small, on average. Its competing phases and elements may have used any of our builds. Put on one zero, their energies agreed within 0.13 meV per atom in nine of ten, but about one magnetic run in fifty ended in another state."}, "notes": ["The hull is built from a list of measured and predicted phases of these elements, in the same method. Most of those were relaxed by a learned potential and then loosely by DFT, which in a few left the potential's cell as it was.", "The formation energy leaves out zero-point energy, which matters with so much hydrogen, and in our tests those of compounds rich in N–H bonds lay 0.06 to 0.19 eV per atom below their measured enthalpies.", "The cohesive energy is relative to free atoms, and not to free molecules.", "An organic compound can lie far above the hull and still keep, since its bonds change only over high barriers.", "The groups are judged by their atoms' distances, and leave out bonds to metals.", "A label such as C1 counts that element's sites, in the structure's order.", "The formation energy is relative to graphite, H₂ molecules, O₂ molecules and N₂ molecules.", "Our list of phases has no other structure of this formula, so none was compared."], "caution": "Some of these results are doubtful; see the notes after them.", "structure": {"cell": {"a": 3.646, "b": 12.265, "c": 14.151, "alpha": 112.41, "beta": 92.71, "gamma": 94.89}, "sites": [["C", "2i", 0.0054, 0.278, 0.2612], ["C", "2i", 0.0133, 0.1317, 0.336], ["C", "2i", 0.0812, 0.8382, 0.7456], ["C", "2i", 0.168, 0.3894, 0.7673], ["C", "2i", 0.1824, 0.3438, 0.6591], ["C", "2i", 0.1977, 0.3623, 0.3508], ["C", "2i", 0.1971, 0.2165, 0.4266], ["C", "2i", 0.2885, 0.3615, 0.9309], ["C", "2i", 0.2976, 0.3191, 0.8251], ["C", "2i", 0.291, 0.332, 0.433], ["C", "2i", 0.3057, 0.2353, 0.6066], ["C", "2i", 0.4023, 0.2953, 0.9853], ["C", "2i", 0.4263, 0.2087, 0.7738], ["C", "2i", 0.4507, 0.1644, 0.6632], ["C", "2i", 0.4628, 0.8583, 0.1713], ["C", "2i", 0.4758, 0.8151, 0.0659], ["H", "2i", 0.0564, 0.9579, 0.6685], ["H", "2i", 0.0512, 0.6114, 0.8058], ["H", "2i", 0.0731, 0.3944, 0.6183], ["H", "2i", 0.1913, 0.4468, 0.9702], ["H", "2i", 0.2282, 0.9031, 0.8154], ["H", "2i", 0.2809, 0.4507, 0.3537], ["H", "2i", 0.3661, 0.0934, 0.4815], ["H", "2i", 0.3632, 0.943, 0.2127], ["H", "2i", 0.3948, 0.3293, 0.0677], ["H", "2i", 0.3846, 0.8653, 0.0223], ["H", "2i", 0.4512, 0.3968, 0.5004], ["O", "2i", 0.0348, 0.4839, 0.8151], ["O", "2i", 0.0996, 0.6975, 0.8196], ["O", "2i", 0.4159, 0.9279, 0.3845], ["N", "2i", 0.2992, 0.1783, 0.5047]], "relaxed_in": "r²SCAN+rVV10", "before_relaxation": {"source": "a measured one from the Crystallography Open Database", "space_group": "P-1", "cell": {"a": 3.831, "b": 12.514, "c": 14.251, "alpha": 112.21, "beta": 93.33, "gamma": 93.86}, "sites": [["C", "2i", 0.009, 0.2793, 0.2642], ["C", "2i", 0.019, 0.1372, 0.3392], ["C", "2i", 0.078, 0.8323, 0.7413], ["C", "2i", 0.1651, 0.3842, 0.7633], ["C", "2i", 0.1785, 0.3378, 0.6561], ["C", "2i", 0.1967, 0.3587, 0.3507], ["C", "2i", 0.2052, 0.2168, 0.426], ["C", "2i", 0.2839, 0.3588, 0.9274], ["C", "2i", 0.2947, 0.3173, 0.8233], ["C", "2i", 0.2959, 0.3282, 0.4313], ["C", "2i", 0.2994, 0.2325, 0.6051], ["C", "2i", 0.3991, 0.2955, 0.9823], ["C", "2i", 0.4198, 0.2093, 0.7739], ["C", "2i", 0.4352, 0.1632, 0.6629], ["C", "2i", 0.4679, 0.8544, 0.1701], ["C", "2i", 0.4781, 0.8114, 0.0661], ["H", "2i", 0.0418, 0.9379, 0.6651], ["H", "2i", 0.064, 0.621, 0.809], ["H", "2i", 0.1025, 0.3806, 0.6191], ["H", "2i", 0.1983, 0.4299, 0.961], ["H", "2i", 0.2025, 0.8868, 0.7996], ["H", "2i", 0.2572, 0.4337, 0.3549], ["H", "2i", 0.368, 0.106, 0.4851], ["H", "2i", 0.3857, 0.9263, 0.2032], ["H", "2i", 0.394, 0.3252, 0.0526], ["H", "2i", 0.403, 0.8538, 0.0287], ["H", "2i", 0.4236, 0.3824, 0.4891], ["O", "2i", 0.045, 0.4775, 0.8089], ["O", "2i", 0.0984, 0.696, 0.8171], ["O", "2i", 0.4412, 0.9276, 0.3827], ["N", "2i", 0.3095, 0.1785, 0.5047]]}}, "values": {"formation_energy_eV_per_atom": -0.164, "energy_above_hull_meV_per_atom": 216, "cohesive_energy_eV_per_atom": 5.4, "band_gap_eV": 0.93, "gap_is_direct": true, "least_direct_gap_eV": 0.93, "density_g_per_cm3": 1.52, "volume_Å3_per_atom": 9.37, "magnetic_order": "none", "covalent_groups_of_non_metals_per_formula_unit": {"C16H11NO3": 1}, "dimensions_of_bonding": 0, "is_polar": false, "nearest_neighbours_Å": {"H–O": 1.0, "H–N": 1.02, "C–H": 1.08, "C–O": 1.23, "C–N": 1.34, "C–C": 1.38}, "neighbours": {"C1, C4 and C14": "1 O at 1.23 to 1.34 Å and 2 C at 1.40 to 1.50 Å", "C2, C3, C5, C6, C8, C10, C12, C15 and C16": "1 H at 1.08 to 1.09 Å and 2 C at 1.38 to 1.42 Å (C–C–C 120 to 122°)", "C7 and C11": "2 C at 1.38 to 1.50 Å and 1 N at 1.34 to 1.40 Å", "C9 and C13": "3 C at 1.39 to 1.48 Å", "H1, H3, H4, H5, H6, H8, H9, H10 and H11": "1 C at 1.08 to 1.09 Å", "H2": "1 O at 1.00 Å, facing 1 O at 1.61 Å (O–H···O 164°)", "H7": "1 N at 1.02 Å, facing 1 O at 2.00 Å (N–H···O 158°)", "O1 and O3": "1 C at 1.23 to 1.25 Å", "O2": "1 H at 1.00 Å and 1 C at 1.34 Å", "N": "1 H at 1.02 Å and 2 C at 1.34 and 1.40 Å (C–N–C 129°)"}, "lowest_mixture_of_other_formulas": [{"formula": "C", "share_of_atoms": 0.5}, {"formula": "NH3·H2O", "space_group": "Pbca", "share_of_atoms": 0.226, "formation_energy_eV_per_atom": -0.675}, {"formula": "H2O", "space_group": "R-3", "share_of_atoms": 0.194, "formation_energy_eV_per_atom": -1.067, "structure_is_from": "the Materials Project"}, {"formula": "CH4", "space_group": "I-43m", "share_of_atoms": 0.081, "formation_energy_eV_per_atom": -0.258, "structure_is_from": "the Materials Project"}], "energy_above_that_mixture_meV_per_atom": 216}, "measured": ["Measured at an unlisted temperature: a = 3.831 Å, b = 12.514 Å, c = 14.251 Å, α = 112.21°, β = 93.33° and γ = 93.86° (Singh et al., Beilstein journal of organic chemistry, 2007; COD 4029749). The relaxed volume is 7.6% smaller. In the measured cell, the relaxed fractional coordinates put every atom but H within 0.11 Å of its measured place, and every H within 0.25 Å. A measured place of H is often rough, above all where it was found with X-rays, which hardly see H and put it too near the atom that it is bonded to."], "notes_on_the_results": {"notes": ["DFT reaches this structure both by itself and after a learned potential has taken the relaxation's first steps. No distortion of lower symmetry was looked for, except any that an order of spins or orbitals brings, so the crystal may be unstable against one.", "Its volume ends 8% smaller than in the measured structure from which it began. The calculation leaves out thermal and zero-point expansion.", "The strongest bonds, judged by their lengths, form separate C₁₆H₁₁O₃N groups, and the shortest contact between those is H–O at 1.61 Å. Between atoms other than H it is O–O at 2.59 Å.", "No moments survive from a start with parallel spins.", "The band gap is direct, at the zone-boundary point k = (0, 0, 0.5). Here k is in the reciprocal axes of the conventional cell.", "In our tests on crystals of molecules, so narrow a gap in r²SCAN+rVV10 was typically 25 to 40% narrower than HSE06's, which may itself be too narrow."]}, "run_times": {"relaxation_and_ground_state": ["The learned potential PET-MAD, first guess at the structure, which DFT may not use (62 atoms): 70 s on 4 vCPUs (AMD EPYC).", "r²SCAN+rVV10 single point, 2 runs (62 atoms, 20 k-points, spin-polarised): 15 to 27 s each on 16 vCPUs.", "r²SCAN+rVV10 relaxation, 4 runs (62 atoms): from 19 s (84 k-points, 2 steps) to 50 s (20 k-points, 13 steps) on 16 vCPUs, summing to 2.0 min.", "r²SCAN+rVV10 single point with band energies, 2 runs (62 atoms, 48 k-points): 15 s (bands at 7 k-points) and 42 s (bands at 132 k-points) on 16 vCPUs (AMD EPYC).", "Together these used 63 vCPU-minutes."]}}